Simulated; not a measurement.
{"material": "amorphous Ti₀.₈Sr₀.₂O₁.₈ on 4H-SiC", "family": "amorphous insulators on GaN and silicon carbide", "design": {"channel": "4H-SiC", "host": "Ti", "guest": "Sr", "share": 0.2, "nitrogen": 0}, "what": "one periodic stack of amorphous Ti₀.₈Sr₀.₂O₁.₈ and 4H-SiC(0001), with two interfaces", "formula": "Sr7Ti28C120H24O75Si120", "method": "Quenched from the melt with the learned potential PET-MAD, and partly relaxed in r²SCAN with the channel's inner planes held. The barriers use this stack's line-up, HSE06 edges for the channel, and dielectric-dependent PBE0 edges for the vibrating glass. The channel is two mirrored halves, whose backs are capped with hydrogen and face each other across a gap.", "check_against_measurements": {"summary": "Barriers for holes were compared with 18 photoemission values from three groups, mostly of simple oxides on GaN. A change of insulator within one group's values was 0.63 eV off, against 1.03 eV for predicting no change, but among the metal oxides alone it was hardly better than predicting no change. Barriers for electrons failed the same check (1.6 eV off, no better than no change), and oxynitrides, the interface's own dipole and the other properties are unchecked.", "properties": {"barrier for holes": {"bar": "missed, with an error in a change of 0.63 eV, where 0.5 was allowed and predicting no change gives 1.03", "least_change_taken_as_resolved": "0.65 eV"}}, "failed": {"barrier for electrons": "an error in a change of 1.63 eV, against a bar of 0.50 and 1.60 for predicting no change"}}, "known_limit": "Against 12 measured cases on GaN and SiC, ten of this method's conduction edges were within about 0.8 eV, as often high as low. MgO's was about 3 eV too low, and that of an oxide of Al and Ti 1.5 eV too high. So a change in the barrier for electrons between insulators was no better than predicting none.", "caveats": ["By our own rule, a cell is partly crystallised if its cations' strongest Bragg peak is over half a perfect crystal's. Glassy ones have 0.15 to 0.4 of it, and some lie between.", "The hybrid's gaps of these glasses can miss those of real films by about 2 eV either way. Silica's is 9.9 eV against a measured 8.9 (Afanas'ev and Stesmans, 2000), and MgO's barriers on GaN are 2.3 eV for holes and 0.1 for electrons, against a measured 1.2 and 2.8 (Supardan and colleagues, 2019)."], "quench_ps": 13.8, "partly_crystallised": false, "strongest_bragg_peak_of_the_cations": 0.295, "barriers_ev": {"electrons": -0.671, "holes": 2.528}, "r2scan_gap_at_one_k_point_ev": 1.189, "largest_force_left_ev_angstrom": 0.381, "structure_from_learned_potential": {"lattice_angstrom": [[9.228, 5.328, 0.0], [-9.228, 5.328, 0.0], [0.0, 0.0, 44.616]], "sites_fractional": [["Si", 0.0017, 0.5036, 0.6127], ["Si", 0.1655, 0.8326, 0.6116], ["Si", 0.9999, 0.0056, 0.614], ["Si", 0.1717, 0.3424, 0.6154], ["Si", 0.3331, 0.669, 0.6148], ["Si", 0.3322, 0.164, 0.6163], ["Si", 0.4984, 0.4982, 0.6157], ["Si", 0.6658, 0.8332, 0.6171], ["Si", 0.5026, 0.0012, 0.6163], ["Si", 0.6639, 0.3339, 0.6134], ["Si", 0.8268, 0.6642, 0.6129], ["Si", 0.8339, 0.1726, 0.6147], ["C", 0.1666, 0.6674, 0.5991], ["C", 0.3341, 0.9994, 0.6005], ["C", 0.1678, 0.1709, 0.6013], ["C", 0.3358, 0.5043, 0.6], ["C", 0.5011, 0.8347, 0.6013], ["C", 0.4975, 0.3314, 0.6005], ["C", 0.664, 0.6673, 0.6004], ["C", 0.8318, 0.0033, 0.6016], ["C", 0.6667, 0.1683, 0.6003], ["C", 0.8325, 0.5009, 0.5996], ["C", 0.9968, 0.8346, 0.6], ["C", 0.0014, 0.3359, 0.6002], ["Si", 0.167, 0.6666, 0.5572], ["Si", 0.3342, 0.0003, 0.5582], ["Si", 0.1672, 0.1679, 0.5585], ["Si", 0.3341, 0.5009, 0.5582], ["Si", 0.5003, 0.8334, 0.5587], ["Si", 0.499, 0.3327, 0.5583], ["Si", 0.6655, 0.6668, 0.5582], ["Si", 0.8326, 0.0006, 0.5585], ["Si", 0.6663, 0.1665, 0.5581], ["Si", 0.8329, 0.5, 0.5574], ["Si", 0.9991, 0.8337, 0.5576], ["Si", 0.0003, 0.3334, 0.5579], ["C", 0.1667, 0.5, 0.5438], ["C", 0.3333, 0.8333, 0.5438], ["C", 0.1667, 1.0, 0.5438], ["C", 0.3333, 0.3333, 0.5438], ["C", 0.5, 0.6667, 0.5438], ["C", 0.5, 0.1667, 0.5438], ["C", 0.6667, 0.5, 0.5438], ["C", 0.8333, 0.8333, 0.5438], ["C", 0.6667, 1.0, 0.5438], ["C", 0.8333, 0.3333, 0.5438], ["C", 0.0, 0.6667, 0.5438], ["C", 0.0, 0.1667, 0.5438], ["Si", 0.1667, 0.5, 0.5014], ["Si", 0.3333, 0.8333, 0.5014], ["Si", 0.1667, 1.0, 0.5014], ["Si", 0.3333, 0.3333, 0.5014], ["Si", 0.5, 0.6667, 0.5014], ["Si", 0.5, 0.1667, 0.5014], ["Si", 0.6667, 0.5, 0.5014], ["Si", 0.8333, 0.8333, 0.5014], ["Si", 0.6667, 1.0, 0.5014], ["Si", 0.8333, 0.3333, 0.5014], ["Si", 0.0, 0.6667, 0.5014], ["Si", 0.0, 0.1667, 0.5014], ["C", 0.1667, 0.6667, 0.4872], ["C", 0.3333, 0.0, 0.4872], ["C", 0.1667, 0.1667, 0.4872], ["C", 0.3333, 0.5, 0.4872], ["C", 0.5, 0.8333, 0.4872], ["C", 0.5, 0.3333, 0.4872], ["C", 0.6667, 0.6667, 0.4872], ["C", 0.8333, 0.0, 0.4872], ["C", 0.6667, 0.1667, 0.4872], ["C", 0.8333, 0.5, 0.4872], ["C", 0.0, 0.8333, 0.4872], ["C", 0.0, 0.3333, 0.4872], ["Si", 0.1667, 0.6667, 0.4449], ["Si", 0.3333, 0.0, 0.4449], ["Si", 0.1667, 0.1667, 0.4449], ["Si", 0.3333, 0.5, 0.4449], ["Si", 0.5, 0.8333, 0.4449], ["Si", 0.5, 0.3333, 0.4449], ["Si", 0.6667, 0.6667, 0.4449], ["Si", 0.8333, 0.0, 0.4449], ["Si", 0.6667, 0.1667, 0.4449], ["Si", 0.8333, 0.5, 0.4449], ["Si", 0.0, 0.8333, 0.4449], ["Si", 0.0, 0.3333, 0.4449], ["C", 1.0, 0.5, 0.4309], ["C", 0.1667, 0.8333, 0.4309], ["C", 0.0, 0.0, 0.4309], ["C", 0.1667, 0.3333, 0.4309], ["C", 0.3333, 0.6667, 0.4309], ["C", 0.3333, 0.1667, 0.4309], ["C", 0.5, 0.5, 0.4309], ["C", 0.6667, 0.8333, 0.4309], ["C", 0.5, 1.0, 0.4309], ["C", 0.6667, 0.3333, 0.4309], ["C", 0.8333, 0.6667, 0.4309], ["C", 0.8333, 0.1667, 0.4309], ["Si", 1.0, 0.5, 0.3885], ["Si", 0.1667, 0.8333, 0.3885], ["Si", 0.0, 0.0, 0.3885], ["Si", 0.1667, 0.3333, 0.3885], ["Si", 0.3333, 0.6667, 0.3885], ["Si", 0.3333, 0.1667, 0.3885], ["Si", 0.5, 0.5, 0.3885], ["Si", 0.6667, 0.8333, 0.3885], ["Si", 0.5, 1.0, 0.3885], ["Si", 0.6667, 0.3333, 0.3885], ["Si", 0.8333, 0.6667, 0.3885], ["Si", 0.8333, 0.1667, 0.3885], ["C", 0.1667, 0.6667, 0.3744], ["C", 0.3333, 0.0, 0.3744], ["C", 0.1667, 0.1667, 0.3744], ["C", 0.3333, 0.5, 0.3744], ["C", 0.5, 0.8333, 0.3744], ["C", 0.5, 0.3333, 0.3744], ["C", 0.6667, 0.6667, 0.3744], ["C", 0.8333, 0.0, 0.3744], ["C", 0.6667, 0.1667, 0.3744], ["C", 0.8333, 0.5, 0.3744], ["C", 0.0, 0.8333, 0.3744], ["C", 0.0, 0.3333, 0.3744], ["H", 0.1667, 0.6667, 0.3504], ["H", 0.3333, 0.0, 0.3504], ["H", 0.1667, 0.1667, 0.3504], ["H", 0.3333, 0.5, 0.3504], ["H", 0.5, 0.8333, 0.3504], ["H", 0.5, 0.3333, 0.3504], ["H", 0.6667, 0.6667, 0.3504], ["H", 0.8333, 0.0, 0.3504], ["H", 0.6667, 0.1667, 0.3504], ["H", 0.8333, 0.5, 0.3504], ["H", 0.0, 0.8333, 0.3504], ["H", 0.0, 0.3333, 0.3504], ["Si", 0.9994, 0.5052, 0.9997], ["Si", 0.1635, 0.8353, 0.0009], ["Si", 0.998, 0.0044, 0.9999], ["Si", 0.1596, 0.3332, 0.0006], ["Si", 0.3357, 0.6743, 0.0], ["Si", 0.331, 0.1698, 0.9969], ["Si", 0.4897, 0.4964, 0.9981], ["Si", 0.6697, 0.8337, 0.0005], ["Si", 0.4988, 0.0033, 0.0009], ["Si", 0.6671, 0.3308, 0.0006], ["Si", 0.8299, 0.6653, 0.9999], ["Si", 0.829, 0.1644, 0.0025], ["C", 0.167, 0.6697, 0.0143], ["C", 0.3308, 0.0027, 0.0134], ["C", 0.1654, 0.1686, 0.0138], ["C", 0.3286, 0.5017, 0.0134], ["C", 0.503, 0.8373, 0.0141], ["C", 0.4986, 0.334, 0.0126], ["C", 0.6608, 0.6615, 0.0134], ["C", 0.8331, 0.0005, 0.0155], ["C", 0.6645, 0.1663, 0.0158], ["C", 0.8319, 0.501, 0.0141], ["C", 0.9955, 0.8349, 0.0139], ["C", 0.9956, 0.3358, 0.0142], ["Si", 0.1669, 0.6671, 0.0564], ["Si", 0.3329, 0.001, 0.056], ["Si", 0.1667, 0.1668, 0.056], ["Si", 0.3328, 0.5003, 0.056], ["Si", 0.5007, 0.8342, 0.0564], ["Si", 0.4995, 0.3335, 0.0555], ["Si", 0.6653, 0.6649, 0.056], ["Si", 0.8335, 0.9999, 0.057], ["Si", 0.6661, 0.1665, 0.0572], ["Si", 0.833, 0.5003, 0.0564], ["Si", 0.999, 0.8338, 0.0563], ["Si", 0.9995, 0.3342, 0.0565], ["C", 0.1667, 0.5, 0.0704], ["C", 0.3333, 0.8333, 0.0704], ["C", 0.1667, 1.0, 0.0704], ["C", 0.3333, 0.3333, 0.0704], ["C", 0.5, 0.6667, 0.0704], ["C", 0.5, 0.1667, 0.0704], ["C", 0.6667, 0.5, 0.0704], ["C", 0.8333, 0.8333, 0.0704], ["C", 0.6667, 1.0, 0.0704], ["C", 0.8333, 0.3333, 0.0704], ["C", 0.0, 0.6667, 0.0704], ["C", 0.0, 0.1667, 0.0704], ["Si", 0.1667, 0.5, 0.1129], ["Si", 0.3333, 0.8333, 0.1129], ["Si", 0.1667, 1.0, 0.1129], ["Si", 0.3333, 0.3333, 0.1129], ["Si", 0.5, 0.6667, 0.1129], ["Si", 0.5, 0.1667, 0.1129], ["Si", 0.6667, 0.5, 0.1129], ["Si", 0.8333, 0.8333, 0.1129], ["Si", 0.6667, 1.0, 0.1129], ["Si", 0.8333, 0.3333, 0.1129], ["Si", 0.0, 0.6667, 0.1129], ["Si", 0.0, 0.1667, 0.1129], ["C", 0.1667, 0.6667, 0.127], ["C", 0.3333, 0.0, 0.127], ["C", 0.1667, 0.1667, 0.127], ["C", 0.3333, 0.5, 0.127], ["C", 0.5, 0.8333, 0.127], ["C", 0.5, 0.3333, 0.127], ["C", 0.6667, 0.6667, 0.127], ["C", 0.8333, 0.0, 0.127], ["C", 0.6667, 0.1667, 0.127], ["C", 0.8333, 0.5, 0.127], ["C", 0.0, 0.8333, 0.127], ["C", 0.0, 0.3333, 0.127], ["Si", 0.1667, 0.6667, 0.1693], ["Si", 0.3333, 0.0, 0.1693], ["Si", 0.1667, 0.1667, 0.1693], ["Si", 0.3333, 0.5, 0.1693], ["Si", 0.5, 0.8333, 0.1693], ["Si", 0.5, 0.3333, 0.1693], ["Si", 0.6667, 0.6667, 0.1693], ["Si", 0.8333, 0.0, 0.1693], ["Si", 0.6667, 0.1667, 0.1693], ["Si", 0.8333, 0.5, 0.1693], ["Si", 0.0, 0.8333, 0.1693], ["Si", 0.0, 0.3333, 0.1693], ["C", 1.0, 0.5, 0.1833], ["C", 0.1667, 0.8333, 0.1833], ["C", 0.0, 0.0, 0.1833], ["C", 0.1667, 0.3333, 0.1833], ["C", 0.3333, 0.6667, 0.1833], ["C", 0.3333, 0.1667, 0.1833], ["C", 0.5, 0.5, 0.1833], ["C", 0.6667, 0.8333, 0.1833], ["C", 0.5, 1.0, 0.1833], ["C", 0.6667, 0.3333, 0.1833], ["C", 0.8333, 0.6667, 0.1833], ["C", 0.8333, 0.1667, 0.1833], ["Si", 1.0, 0.5, 0.2257], ["Si", 0.1667, 0.8333, 0.2257], ["Si", 0.0, 0.0, 0.2257], ["Si", 0.1667, 0.3333, 0.2257], ["Si", 0.3333, 0.6667, 0.2257], ["Si", 0.3333, 0.1667, 0.2257], ["Si", 0.5, 0.5, 0.2257], ["Si", 0.6667, 0.8333, 0.2257], ["Si", 0.5, 1.0, 0.2257], ["Si", 0.6667, 0.3333, 0.2257], ["Si", 0.8333, 0.6667, 0.2257], ["Si", 0.8333, 0.1667, 0.2257], ["C", 0.1667, 0.6667, 0.2399], ["C", 0.3333, 0.0, 0.2399], ["C", 0.1667, 0.1667, 0.2399], ["C", 0.3333, 0.5, 0.2399], ["C", 0.5, 0.8333, 0.2399], ["C", 0.5, 0.3333, 0.2399], ["C", 0.6667, 0.6667, 0.2399], ["C", 0.8333, 0.0, 0.2399], ["C", 0.6667, 0.1667, 0.2399], ["C", 0.8333, 0.5, 0.2399], ["C", 0.0, 0.8333, 0.2399], ["C", 0.0, 0.3333, 0.2399], ["H", 0.1667, 0.6667, 0.2639], ["H", 0.3333, 0.0, 0.2639], ["H", 0.1667, 0.1667, 0.2639], ["H", 0.3333, 0.5, 0.2639], ["H", 0.5, 0.8333, 0.2639], ["H", 0.5, 0.3333, 0.2639], ["H", 0.6667, 0.6667, 0.2639], ["H", 0.8333, 0.0, 0.2639], ["H", 0.6667, 0.1667, 0.2639], ["H", 0.8333, 0.5, 0.2639], ["H", 0.0, 0.8333, 0.2639], ["H", 0.0, 0.3333, 0.2639], ["O", 0.8345, 0.1953, 0.6523], ["O", 0.8527, 0.2329, 0.9159], ["Ti", 0.7128, 0.7864, 0.7748], ["Ti", 0.8375, 0.3589, 0.6686], ["O", 0.2229, 0.5015, 0.8523], ["Ti", 0.6189, 0.5672, 0.8225], ["O", 0.1395, 0.3236, 0.964], ["Ti", 0.7407, 0.071, 0.7693], ["O", 0.8071, 0.7898, 0.7431], ["O", 0.4497, 0.8944, 0.7179], ["O", 0.8195, 0.3682, 0.7089], ["Ti", 0.9742, 0.494, 0.7352], ["O", 0.6965, 0.4415, 0.8232], ["O", 0.9975, 0.5006, 0.6501], ["O", 0.9377, 0.3434, 0.8593], ["O", 0.213, 0.7594, 0.9151], ["O", 0.9976, 0.9936, 0.6512], ["O", 0.2265, 0.2064, 0.7987], ["O", 0.2601, 0.5313, 0.9195], ["Ti", 0.7942, 0.1616, 0.8395], ["O", 0.3689, 0.5525, 0.7002], ["O", 0.4589, 0.4825, 0.9613], ["O", 0.5652, 0.9248, 0.9174], ["O", 0.5902, 0.4363, 0.7202], ["O", 0.3898, 0.05, 0.7918], ["Sr", 0.6841, 0.0046, 0.6892], ["O", 0.983, 0.8096, 0.918], ["Ti", 0.2707, 0.1244, 0.7629], ["Ti", 0.0247, 0.6826, 0.9381], ["Ti", 0.9682, 0.1569, 0.9347], ["O", 0.6194, 0.2368, 0.9101], ["O", 0.4138, 0.149, 0.7316], ["O", 0.1443, 0.8192, 0.6486], ["Sr", 0.6309, 0.6453, 0.6902], ["O", 0.4134, 0.1735, 0.842], ["O", 0.2329, 0.8741, 0.847], ["O", 0.5415, 0.6039, 0.7857], ["Ti", 0.9902, 0.8284, 0.6639], ["Ti", 0.8671, 0.5578, 0.7937], ["O", 0.0801, 0.0233, 0.843], ["O", 0.5959, 0.8877, 0.7656], ["O", 0.1474, 0.8301, 0.9645], ["Ti", 0.0362, 0.854, 0.745], ["O", 0.2839, 0.3215, 0.7491], ["Ti", 0.0924, 0.4234, 0.8213], ["Sr", 0.6353, 0.4691, 0.9263], ["O", 0.6731, 0.8342, 0.6533], ["O", 0.6124, 0.6657, 0.8541], ["Ti", 0.3681, 0.7395, 0.9238], ["O", 0.0144, 0.8275, 0.7031], ["Ti", 0.2481, 0.0096, 0.8251], ["Ti", 0.0652, 0.2433, 0.7374], ["Ti", 0.4049, 0.5326, 0.8665], ["O", 0.5011, 0.4894, 0.6513], ["Ti", 0.6498, 0.8602, 0.8904], ["Ti", 0.22, 0.5232, 0.6803], ["Ti", 0.3589, 0.4134, 0.7859], ["O", 0.6957, 0.8291, 0.965], ["Ti", 0.5994, 0.3182, 0.7446], ["O", 0.0962, 0.3089, 0.7024], ["Sr", 0.1006, 0.6446, 0.8674], ["O", 0.1852, 0.3683, 0.6513], ["O", 0.0985, 0.0659, 0.7404], ["O", 0.4468, 0.7162, 0.8846], ["O", 0.8022, 0.6951, 0.801], ["O", 0.0981, 0.9473, 0.7888], ["O", 0.3265, 0.1782, 0.961], ["O", 0.8513, 0.9895, 0.9138], ["O", 0.6794, 0.316, 0.9642], ["O", 0.0046, 0.5323, 0.9635], ["O", 0.8296, 0.9665, 0.7943], ["Sr", 0.3196, 0.9613, 0.6848], ["O", 0.9845, 0.6609, 0.7585], ["O", 0.508, 0.023, 0.9644], ["O", 0.2285, 0.9112, 0.7452], ["O", 0.3115, 0.6675, 0.651], ["O", 0.5139, 0.0067, 0.6523], ["O", 0.0214, 0.3788, 0.7559], ["O", 0.7811, 0.4135, 0.7674], ["O", 0.6861, 0.7228, 0.911], ["O", 0.8285, 0.6667, 0.6507], ["O", 0.9817, 0.2217, 0.8156], ["O", 0.4979, 0.3164, 0.7805], ["O", 0.4221, 0.4374, 0.8305], ["Ti", 0.8076, 0.3338, 0.8891], ["Ti", 0.661, 0.1526, 0.9407], ["O", 0.0073, 0.54, 0.815], ["O", 0.6812, 0.3441, 0.6506], ["O", 0.8632, 0.1023, 0.7383], ["O", 0.1378, 0.2188, 0.9148], ["O", 0.8877, 0.5185, 0.9034], ["Ti", 0.5595, 0.2284, 0.8175], ["Sr", 0.3429, 0.3118, 0.6899], ["Sr", 0.2273, 0.0304, 0.9185], ["O", 0.8209, 0.1518, 0.9659], ["O", 0.3558, 0.7048, 0.9639], ["O", 0.1126, 0.5787, 0.7081], ["O", 0.9881, 0.0116, 0.9626], ["O", 0.413, 0.4233, 0.8972], ["Ti", 0.8299, 0.8304, 0.9371], ["O", 0.236, 0.4764, 0.7939], ["O", 0.6926, 0.1484, 0.8043], ["O", 0.6293, 0.139, 0.7482], ["Ti", 0.29, 0.3941, 0.9327], ["Ti", 0.4395, 0.9775, 0.7496], ["Ti", 0.0287, 0.0646, 0.8095], ["O", 0.8368, 0.6663, 0.9625], ["O", 0.3272, 0.1494, 0.6521], ["O", 0.7338, 0.9931, 0.8593], ["O", 0.6735, 0.2234, 0.8547]]}, "structure_after_r2scan": {"lattice_angstrom": [[9.228, 5.328, 0.0], [-9.228, 5.328, 0.0], [0.0, 0.0, 44.616]], "sites_fractional": [["Si", 0.0013, 0.5018, 0.6111], ["Si", 0.1656, 0.831, 0.6112], ["Si", 0.9999, 0.0014, 0.6143], ["Si", 0.1694, 0.3373, 0.614], ["Si", 0.3331, 0.6677, 0.614], ["Si", 0.3332, 0.1603, 0.6162], ["Si", 0.498, 0.4959, 0.6157], ["Si", 0.6659, 0.8314, 0.6171], ["Si", 0.5052, 0.0007, 0.6158], ["Si", 0.6676, 0.3343, 0.6136], ["Si", 0.8278, 0.663, 0.6126], ["Si", 0.8354, 0.1725, 0.6139], ["C", 0.1675, 0.6667, 0.5986], ["C", 0.3353, 0.9974, 0.6003], ["C", 0.1679, 0.1675, 0.6015], ["C", 0.3351, 0.5017, 0.6001], ["C", 0.5017, 0.8331, 0.6011], ["C", 0.4988, 0.3299, 0.601], ["C", 0.6638, 0.6654, 0.6007], ["C", 0.8327, 0.0019, 0.602], ["C", 0.6681, 0.1683, 0.6002], ["C", 0.833, 0.5005, 0.5991], ["C", 0.9973, 0.8329, 0.5996], ["C", 0.0017, 0.3341, 0.5993], ["Si", 0.1673, 0.6667, 0.5569], ["Si", 0.3344, 0.9998, 0.5581], ["Si", 0.1671, 0.167, 0.5585], ["Si", 0.3341, 0.5006, 0.558], ["Si", 0.5004, 0.8331, 0.5585], ["Si", 0.4996, 0.3323, 0.5584], ["Si", 0.6654, 0.6664, 0.5583], ["Si", 0.8328, 0.0003, 0.5586], ["Si", 0.6665, 0.1667, 0.5579], ["Si", 0.8327, 0.5, 0.5572], ["Si", 0.999, 0.8334, 0.5574], ["Si", 0.0003, 0.333, 0.5574], ["C", 0.1667, 0.5, 0.5438], ["C", 0.3333, 0.8333, 0.5438], ["C", 0.1667, 1.0, 0.5438], ["C", 0.3333, 0.3333, 0.5438], ["C", 0.5, 0.6667, 0.5438], ["C", 0.5, 0.1667, 0.5438], ["C", 0.6667, 0.5, 0.5438], ["C", 0.8333, 0.8333, 0.5438], ["C", 0.6667, 1.0, 0.5438], ["C", 0.8333, 0.3333, 0.5438], ["C", 0.0, 0.6667, 0.5438], ["C", 0.0, 0.1667, 0.5438], ["Si", 0.1667, 0.5, 0.5014], ["Si", 0.3333, 0.8333, 0.5014], ["Si", 0.1667, 1.0, 0.5014], ["Si", 0.3333, 0.3333, 0.5014], ["Si", 0.5, 0.6667, 0.5014], ["Si", 0.5, 0.1667, 0.5014], ["Si", 0.6667, 0.5, 0.5014], ["Si", 0.8333, 0.8333, 0.5014], ["Si", 0.6667, 1.0, 0.5014], ["Si", 0.8333, 0.3333, 0.5014], ["Si", 0.0, 0.6667, 0.5014], ["Si", 0.0, 0.1667, 0.5014], ["C", 0.1667, 0.6667, 0.4872], ["C", 0.3333, 0.0, 0.4872], ["C", 0.1667, 0.1667, 0.4872], ["C", 0.3333, 0.5, 0.4872], ["C", 0.5, 0.8333, 0.4872], ["C", 0.5, 0.3333, 0.4872], ["C", 0.6667, 0.6667, 0.4872], ["C", 0.8333, 0.0, 0.4872], ["C", 0.6667, 0.1667, 0.4872], ["C", 0.8333, 0.5, 0.4872], ["C", 0.0, 0.8333, 0.4872], ["C", 0.0, 0.3333, 0.4872], ["Si", 0.1667, 0.6667, 0.4449], ["Si", 0.3333, 0.0, 0.4449], ["Si", 0.1667, 0.1667, 0.4449], ["Si", 0.3333, 0.5, 0.4449], ["Si", 0.5, 0.8333, 0.4449], ["Si", 0.5, 0.3333, 0.4449], ["Si", 0.6667, 0.6667, 0.4449], ["Si", 0.8333, 0.0, 0.4449], ["Si", 0.6667, 0.1667, 0.4449], ["Si", 0.8333, 0.5, 0.4449], ["Si", 0.0, 0.8333, 0.4449], ["Si", 0.0, 0.3333, 0.4449], ["C", 1.0, 0.5, 0.4309], ["C", 0.1667, 0.8333, 0.4309], ["C", 0.0, 0.0, 0.4309], ["C", 0.1667, 0.3333, 0.4309], ["C", 0.3333, 0.6667, 0.4309], ["C", 0.3333, 0.1667, 0.4309], ["C", 0.5, 0.5, 0.4309], ["C", 0.6667, 0.8333, 0.4309], ["C", 0.5, 1.0, 0.4309], ["C", 0.6667, 0.3333, 0.4309], ["C", 0.8333, 0.6667, 0.4309], ["C", 0.8333, 0.1667, 0.4309], ["Si", 1.0, 0.5, 0.3885], ["Si", 0.1667, 0.8333, 0.3885], ["Si", 0.0, 0.0, 0.3885], ["Si", 0.1667, 0.3333, 0.3885], ["Si", 0.3333, 0.6667, 0.3885], ["Si", 0.3333, 0.1667, 0.3885], ["Si", 0.5, 0.5, 0.3885], ["Si", 0.6667, 0.8333, 0.3885], ["Si", 0.5, 1.0, 0.3885], ["Si", 0.6667, 0.3333, 0.3885], ["Si", 0.8333, 0.6667, 0.3885], ["Si", 0.8333, 0.1667, 0.3885], ["C", 0.1667, 0.6667, 0.3744], ["C", 0.3333, 0.0, 0.3744], ["C", 0.1667, 0.1667, 0.3744], ["C", 0.3333, 0.5, 0.3744], ["C", 0.5, 0.8333, 0.3744], ["C", 0.5, 0.3333, 0.3744], ["C", 0.6667, 0.6667, 0.3744], ["C", 0.8333, 0.0, 0.3744], ["C", 0.6667, 0.1667, 0.3744], ["C", 0.8333, 0.5, 0.3744], ["C", 0.0, 0.8333, 0.3744], ["C", 0.0, 0.3333, 0.3744], ["H", 0.1667, 0.6667, 0.3504], ["H", 0.3333, 0.0, 0.3504], ["H", 0.1667, 0.1667, 0.3504], ["H", 0.3333, 0.5, 0.3504], ["H", 0.5, 0.8333, 0.3504], ["H", 0.5, 0.3333, 0.3504], ["H", 0.6667, 0.6667, 0.3504], ["H", 0.8333, 0.0, 0.3504], ["H", 0.6667, 0.1667, 0.3504], ["H", 0.8333, 0.5, 0.3504], ["H", 0.0, 0.8333, 0.3504], ["H", 0.0, 0.3333, 0.3504], ["Si", 0.0001, 0.5049, 0.9994], ["Si", 0.1685, 0.8378, 0.0017], ["Si", 0.9985, 0.002, 0.0003], ["Si", 0.1607, 0.3316, 0.001], ["Si", 0.3352, 0.671, 0.0002], ["Si", 0.3319, 0.1711, 0.9971], ["Si", 0.4944, 0.497, 0.9982], ["Si", 0.6704, 0.8326, 1.0], ["Si", 0.502, 0.0022, 0.0001], ["Si", 0.6687, 0.3328, 0.001], ["Si", 0.8324, 0.6657, 0.0002], ["Si", 0.8323, 0.1642, 0.0028], ["C", 0.1679, 0.6695, 0.0142], ["C", 0.3353, 0.005, 0.0131], ["C", 0.1662, 0.1672, 0.014], ["C", 0.3307, 0.5004, 0.0133], ["C", 0.5033, 0.8356, 0.0136], ["C", 0.5001, 0.3337, 0.0128], ["C", 0.6635, 0.6624, 0.0133], ["C", 0.8334, 0.999, 0.0154], ["C", 0.6665, 0.1667, 0.0153], ["C", 0.8332, 0.5009, 0.0142], ["C", 0.9989, 0.8344, 0.014], ["C", 0.9978, 0.3364, 0.0142], ["Si", 0.1668, 0.6668, 0.0564], ["Si", 0.3339, 0.0015, 0.056], ["Si", 0.1667, 0.1663, 0.0562], ["Si", 0.3331, 0.5001, 0.056], ["Si", 0.5009, 0.8339, 0.0562], ["Si", 0.4997, 0.3333, 0.0557], ["Si", 0.6656, 0.6651, 0.056], ["Si", 0.8333, 0.9994, 0.057], ["Si", 0.6663, 0.1664, 0.057], ["Si", 0.8332, 0.5001, 0.0565], ["Si", 0.9994, 0.8336, 0.0564], ["Si", 0.9997, 0.3344, 0.0566], ["C", 0.1667, 0.5, 0.0704], ["C", 0.3333, 0.8333, 0.0704], ["C", 0.1667, 1.0, 0.0704], ["C", 0.3333, 0.3333, 0.0704], ["C", 0.5, 0.6667, 0.0704], ["C", 0.5, 0.1667, 0.0704], ["C", 0.6667, 0.5, 0.0704], ["C", 0.8333, 0.8333, 0.0704], ["C", 0.6667, 1.0, 0.0704], ["C", 0.8333, 0.3333, 0.0704], ["C", 0.0, 0.6667, 0.0704], ["C", 0.0, 0.1667, 0.0704], ["Si", 0.1667, 0.5, 0.1129], ["Si", 0.3333, 0.8333, 0.1129], ["Si", 0.1667, 1.0, 0.1129], ["Si", 0.3333, 0.3333, 0.1129], ["Si", 0.5, 0.6667, 0.1129], ["Si", 0.5, 0.1667, 0.1129], ["Si", 0.6667, 0.5, 0.1129], ["Si", 0.8333, 0.8333, 0.1129], ["Si", 0.6667, 1.0, 0.1129], ["Si", 0.8333, 0.3333, 0.1129], ["Si", 0.0, 0.6667, 0.1129], ["Si", 0.0, 0.1667, 0.1129], ["C", 0.1667, 0.6667, 0.127], ["C", 0.3333, 0.0, 0.127], ["C", 0.1667, 0.1667, 0.127], ["C", 0.3333, 0.5, 0.127], ["C", 0.5, 0.8333, 0.127], ["C", 0.5, 0.3333, 0.127], ["C", 0.6667, 0.6667, 0.127], ["C", 0.8333, 0.0, 0.127], ["C", 0.6667, 0.1667, 0.127], ["C", 0.8333, 0.5, 0.127], ["C", 0.0, 0.8333, 0.127], ["C", 0.0, 0.3333, 0.127], ["Si", 0.1667, 0.6667, 0.1693], ["Si", 0.3333, 0.0, 0.1693], ["Si", 0.1667, 0.1667, 0.1693], ["Si", 0.3333, 0.5, 0.1693], ["Si", 0.5, 0.8333, 0.1693], ["Si", 0.5, 0.3333, 0.1693], ["Si", 0.6667, 0.6667, 0.1693], ["Si", 0.8333, 0.0, 0.1693], ["Si", 0.6667, 0.1667, 0.1693], ["Si", 0.8333, 0.5, 0.1693], ["Si", 0.0, 0.8333, 0.1693], ["Si", 0.0, 0.3333, 0.1693], ["C", 1.0, 0.5, 0.1833], ["C", 0.1667, 0.8333, 0.1833], ["C", 0.0, 0.0, 0.1833], ["C", 0.1667, 0.3333, 0.1833], ["C", 0.3333, 0.6667, 0.1833], ["C", 0.3333, 0.1667, 0.1833], ["C", 0.5, 0.5, 0.1833], ["C", 0.6667, 0.8333, 0.1833], ["C", 0.5, 1.0, 0.1833], ["C", 0.6667, 0.3333, 0.1833], ["C", 0.8333, 0.6667, 0.1833], ["C", 0.8333, 0.1667, 0.1833], ["Si", 1.0, 0.5, 0.2257], ["Si", 0.1667, 0.8333, 0.2257], ["Si", 0.0, 0.0, 0.2257], ["Si", 0.1667, 0.3333, 0.2257], ["Si", 0.3333, 0.6667, 0.2257], ["Si", 0.3333, 0.1667, 0.2257], ["Si", 0.5, 0.5, 0.2257], ["Si", 0.6667, 0.8333, 0.2257], ["Si", 0.5, 1.0, 0.2257], ["Si", 0.6667, 0.3333, 0.2257], ["Si", 0.8333, 0.6667, 0.2257], ["Si", 0.8333, 0.1667, 0.2257], ["C", 0.1667, 0.6667, 0.2399], ["C", 0.3333, 0.0, 0.2399], ["C", 0.1667, 0.1667, 0.2399], ["C", 0.3333, 0.5, 0.2399], ["C", 0.5, 0.8333, 0.2399], ["C", 0.5, 0.3333, 0.2399], ["C", 0.6667, 0.6667, 0.2399], ["C", 0.8333, 0.0, 0.2399], ["C", 0.6667, 0.1667, 0.2399], ["C", 0.8333, 0.5, 0.2399], ["C", 0.0, 0.8333, 0.2399], ["C", 0.0, 0.3333, 0.2399], ["H", 0.1667, 0.6667, 0.2639], ["H", 0.3333, 0.0, 0.2639], ["H", 0.1667, 0.1667, 0.2639], ["H", 0.3333, 0.5, 0.2639], ["H", 0.5, 0.8333, 0.2639], ["H", 0.5, 0.3333, 0.2639], ["H", 0.6667, 0.6667, 0.2639], ["H", 0.8333, 0.0, 0.2639], ["H", 0.6667, 0.1667, 0.2639], ["H", 0.8333, 0.5, 0.2639], ["H", 0.0, 0.8333, 0.2639], ["H", 0.0, 0.3333, 0.2639], ["O", 0.8429, 0.2031, 0.6516], ["O", 0.8491, 0.2261, 0.9159], ["Ti", 0.7077, 0.709, 0.776], ["Ti", 0.8485, 0.3605, 0.6704], ["O", 0.1966, 0.407, 0.8536], ["Ti", 0.6014, 0.4879, 0.8237], ["O", 0.1407, 0.3159, 0.9645], ["Ti", 0.7299, 0.9952, 0.7685], ["O", 0.8098, 0.722, 0.7453], ["O", 0.4504, 0.8297, 0.7118], ["O", 0.764, 0.2943, 0.7102], ["Ti", 0.9343, 0.4114, 0.7361], ["O", 0.6757, 0.3607, 0.8208], ["O", 0.0019, 0.4995, 0.648], ["O", 0.9119, 0.2577, 0.857], ["O", 0.1984, 0.7234, 0.9142], ["O", 0.9959, 0.982, 0.6515], ["O", 0.2151, 0.1336, 0.7951], ["O", 0.2666, 0.4971, 0.9198], ["Ti", 0.779, 0.0843, 0.8378], ["O", 0.3276, 0.5177, 0.7007], ["O", 0.4698, 0.4796, 0.9613], ["O", 0.5339, 0.8509, 0.912], ["O", 0.5867, 0.4188, 0.7213], ["O", 0.3832, 0.9802, 0.7881], ["Sr", 0.7005, 0.0141, 0.6887], ["O", 0.9873, 0.802, 0.918], ["Ti", 0.2913, 0.0675, 0.7597], ["Ti", 0.0442, 0.6985, 0.941], ["Ti", 0.9656, 0.147, 0.9346], ["O", 0.6009, 0.2028, 0.9095], ["O", 0.4103, 0.1268, 0.7248], ["O", 0.1436, 0.815, 0.6481], ["Sr", 0.5975, 0.6408, 0.6906], ["O", 0.3936, 0.0856, 0.8386], ["O", 0.2166, 0.769, 0.8385], ["O", 0.5291, 0.5292, 0.7866], ["Ti", 0.9895, 0.8183, 0.6651], ["Ti", 0.8558, 0.4882, 0.794], ["O", 0.0815, 0.9505, 0.8406], ["O", 0.5737, 0.807, 0.7647], ["O", 0.168, 0.8456, 0.9645], ["Ti", 0.0423, 0.7918, 0.745], ["O", 0.2742, 0.2752, 0.7473], ["Ti", 0.0712, 0.3413, 0.822], ["Sr", 0.6514, 0.4627, 0.9218], ["O", 0.6715, 0.8303, 0.6535], ["O", 0.5976, 0.5826, 0.8567], ["Ti", 0.3536, 0.6965, 0.9235], ["O", 0.0176, 0.7892, 0.7035], ["Ti", 0.232, 0.9162, 0.8215], ["Ti", 0.0598, 0.1691, 0.7365], ["Ti", 0.3858, 0.4578, 0.8666], ["O", 0.4941, 0.484, 0.6515], ["Ti", 0.6106, 0.779, 0.8849], ["Ti", 0.2018, 0.5079, 0.6755], ["Ti", 0.3423, 0.3433, 0.7849], ["O", 0.6934, 0.8268, 0.9641], ["Ti", 0.594, 0.2802, 0.7377], ["O", 0.072, 0.1972, 0.7001], ["Sr", 0.095, 0.5654, 0.8702], ["O", 0.174, 0.3563, 0.6507], ["O", 0.1017, 0.0033, 0.7426], ["O", 0.4159, 0.6459, 0.8771], ["O", 0.7894, 0.6212, 0.8028], ["O", 0.0832, 0.86, 0.7882], ["O", 0.3248, 0.1855, 0.9607], ["O", 0.8576, 0.9832, 0.9141], ["O", 0.682, 0.3231, 0.964], ["O", 0.0029, 0.5302, 0.9629], ["O", 0.8162, 0.8921, 0.7934], ["Sr", 0.3285, 0.9401, 0.6837], ["O", 0.9801, 0.5917, 0.7582], ["O", 0.5176, 0.0192, 0.9632], ["O", 0.2407, 0.8579, 0.7424], ["O", 0.3138, 0.6644, 0.6507], ["O", 0.5231, 0.0076, 0.6518], ["O", 0.0033, 0.3083, 0.7519], ["O", 0.7642, 0.35, 0.7658], ["O", 0.6886, 0.7017, 0.9108], ["O", 0.8287, 0.6634, 0.6504], ["O", 0.9689, 0.1427, 0.8137], ["O", 0.4796, 0.2422, 0.7768], ["O", 0.4058, 0.3619, 0.8308], ["Ti", 0.7684, 0.2691, 0.8829], ["Ti", 0.6726, 0.1667, 0.9433], ["O", 0.9882, 0.4607, 0.8148], ["O", 0.6972, 0.3502, 0.6507], ["O", 0.8509, 0.0274, 0.7382], ["O", 0.1376, 0.1963, 0.9164], ["O", 0.8352, 0.4556, 0.8856], ["Ti", 0.5404, 0.1482, 0.8139], ["Sr", 0.337, 0.2941, 0.6891], ["Sr", 0.2419, 0.031, 0.9169], ["O", 0.8267, 0.1526, 0.9662], ["O", 0.3449, 0.69, 0.9637], ["O", 0.0336, 0.4788, 0.701], ["O", 0.9859, 0.0021, 0.9632], ["O", 0.4061, 0.3663, 0.8992], ["Ti", 0.8298, 0.8277, 0.9375], ["O", 0.2171, 0.4019, 0.7946], ["O", 0.688, 0.0847, 0.8014], ["O", 0.6073, 0.0487, 0.7463], ["Ti", 0.2956, 0.3594, 0.9366], ["Ti", 0.4423, 0.8751, 0.748], ["Ti", 0.0254, 0.9906, 0.8073], ["O", 0.844, 0.6698, 0.9629], ["O", 0.3273, 0.1376, 0.6519], ["O", 0.7176, 0.9125, 0.8556], ["O", 0.6438, 0.1335, 0.852]]}, "definitions": "The barrier for holes is the channel's valence edge less the insulator's, and that for electrons is the insulator's conduction edge less the channel's. By our own rule, the glass's valence edge passes over one filled level for every 20 anions, which in oxides usually puts it 0.2 to 0.7 eV under the highest, and with nitrogen can put it further. Its conduction edge passes over up to as many empty levels that are spread over fewer than ten atoms.", "run_times": ["r²SCAN and HSE06 on the channel's crystal (8 atoms): 8 s on 16 vCPUs (Intel Xeon).", "melt, quench and vibrations of the glass with PET-MAD, 6 runs (98 atoms): 1,017 to 2,001 s each on 4 vCPUs (AMD EPYC, Intel Xeon).", "r²SCAN relaxation of the glass in the DFT code, 6 runs (98 atoms): 176 to 836 s each on 16 vCPUs (Intel Xeon).", "levels of the glass in the DFT code, once with HSE06 and twice with dielectric-dependent PBE0, 6 runs (98 atoms): 339 to 502 s each on 16 vCPUs (Intel Xeon).", "melt and quench of the insulator on the channel with PET-MAD, 10 runs (278 atoms): 1,322 to 4,256 s each on 16 vCPUs (AMD EPYC).", "r²SCAN relaxation of the stack in the DFT code, 10 runs (374 atoms): 235 to 494 s each on 16 vCPUs (Intel Xeon)."]}